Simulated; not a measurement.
{"formula": "Sr2ScWO6", "space_group": "P-1", "property": "phonon spectrum", "method": {"name": "harmonic phonons by finite displacements in r²SCAN+U", "program": "Our DFT code for the forces and phonopy 4.13 for the interpolation, with our own scripts for the force constants and sums", "known_error": "In our tests of r²SCAN, 11 of 136 crystals with a measured structure had an imaginary mode, and in 7 crystals whose lowest mode was at 20i to 73i cm⁻¹, VASP's lay within 9 cm⁻¹ of it."}, "notes": ["The force constants are from frozen waves at 8 distinct wavevectors, on a superlattice that is at least 11 Å across.", "The LO–TO splitting is from Born charges and ε∞ found by perturbation theory in our DFT code with PBEsol+U, on the crystal as relaxed in PBEsol+U, with a U of 6.2 eV on W, so the longitudinal modes and the highest frequency are less sure than the rest.", "The zone's boundary is listed only where a wave doubles the cell.", "The dispersion's lines are in the reciprocal axes of the conventional cell, and run from Γ up to the wave that doubles the primitive cell. A point with * is interpolated, which is least sure for the lowest branches, and can make a real mode imaginary. At ζ = 0 the longitudinal modes have their shift for that direction.", "A negative frequency is an imaginary one.", "Wavevectors q are in the reciprocal axes of the conventional cell.", "The values leave out spin–orbit coupling.", "The remaining notes are on the crystal's structure and ground state.", "The crystal's structure is within 0.1 Å of space group C2/m.", "The gap in r²SCAN+U may be too narrow, but a U on Mo or W can also open a gap in a crystal that is really a metal.", "The magnetic orders were compared without spin–orbit coupling, which is strong on W, and can change which is lowest.", "r²SCAN+U can choose the wrong magnetic order, or give one to a crystal that really has none.", "A U can give moments to a compound with one d electron that really has none, as it does the metal SrVO₃, and VO₂, whose ions really pair.", "With a U, an order of the d orbitals can distort a crystal far more than it really does."], "caution": "Some of these results are doubtful; see the notes after them.", "structure": {"cell": {"a": 5.654, "b": 5.661, "c": 5.662, "alpha": 119.35, "beta": 118.98, "gamma": 91.38}, "sites": [["Sr", "2i", 0.2424, 0.7507, 0.4921], ["Sc", "1a", 0, 0, 0], ["W", "1e", 0.5, 0.5, 0], ["O", "2i", 0.2173, 0.7085, 0.9989], ["O", "2i", 0.2219, 0.2203, 0.5089], ["O", "2i", 0.3266, 0.2589, 0.0603]], "relaxed_in": "r²SCAN+U (U = 3 eV on W)", "starting_structure": "a calculated one from the Alexandria database"}, "values": {"has_imaginary_modes": true, "most_imaginary_frequency_cm-1": -28, "most_imaginary_at": "q = (1/2, 1/2, 1/2)", "highest_frequency_cm-1": 836, "optical_frequencies_at_gamma_cm-1": [70, 96, 118, 127, 131, 133, 144, 159, 209, 212, 234, 241, 263, 301, 322, 327, 334, 348, 350, 370, 401, 540, 556, 592, 595, 608, 835], "frequencies_at_zone_boundary_cm-1": {"q = (1/2, 1/2, 1/2)": [-28, 74, 93, 113, 116, 120, 131, 139, 152, 155, 217, 222, 252, 270, 283, 285, 294, 308, 319, 326, 382, 402, 420, 450, 526, 541, 594, 616, 756, 817], "q = (0, 1/2, 1/2)": [66, 91, 93, 104, 109, 112, 130, 163, 165, 180, 181, 200, 207, 270, 280, 281, 292, 325, 332, 334, 335, 356, 439, 450, 541, 570, 598, 606, 771, 824], "q = (0, 1/2, 0)": [74, 80, 99, 108, 113, 120, 144, 149, 171, 176, 201, 219, 232, 259, 270, 281, 291, 308, 332, 348, 356, 367, 417, 429, 549, 563, 600, 614, 770, 817], "q = (1/2, 0, 1/2)": [76, 80, 96, 110, 112, 121, 146, 149, 171, 175, 204, 215, 234, 262, 267, 280, 294, 311, 341, 348, 354, 364, 414, 427, 549, 564, 600, 614, 769, 817], "q = (1/2, 0, 0)": [77, 79, 96, 99, 107, 116, 119, 142, 169, 183, 195, 200, 214, 270, 288, 289, 292, 308, 320, 330, 365, 367, 436, 442, 542, 567, 608, 609, 768, 814], "q = (0, 0, 1/2)": [84, 91, 97, 101, 107, 123, 125, 131, 144, 182, 208, 237, 255, 256, 259, 263, 281, 286, 312, 314, 384, 391, 399, 461, 534, 544, 587, 596, 735, 821], "q = (1/2, 1/2, 0)": [85, 92, 98, 99, 101, 122, 126, 131, 144, 180, 210, 238, 256, 257, 264, 266, 281, 281, 304, 313, 386, 391, 404, 460, 533, 545, 588, 601, 735, 822]}, "dispersion_cm-1": {"(ζ, 0, 0)": {"ζ = 0": [0, 0, 0, 70, 96, 119, 131, 133, 133, 144, 164, 209, 212, 241, 245, 299, 301, 327, 334, 338, 350, 370, 401, 444, 540, 584, 595, 608, 726, 835], "ζ = 1/4*": [46, 65, 95, 102, 114, 117, 123, 130, 137, 151, 158, 217, 218, 256, 261, 299, 311, 312, 316, 333, 348, 386, 411, 447, 540, 574, 603, 609, 742, 829], "ζ = 1/2": [77, 79, 96, 99, 107, 116, 119, 142, 169, 183, 195, 200, 214, 270, 288, 289, 292, 308, 320, 330, 365, 367, 436, 442, 542, 567, 608, 609, 768, 814]}, "(0, ζ, 0)": {"ζ = 0": [0, 0, 0, 70, 96, 124, 131, 133, 144, 150, 159, 212, 214, 241, 263, 270, 320, 323, 333, 346, 350, 370, 401, 416, 555, 573, 595, 608, 735, 835], "ζ = 1/4*": [53, 61, 91, 102, 117, 127, 132, 135, 140, 154, 170, 216, 224, 251, 277, 291, 300, 308, 324, 335, 360, 388, 399, 423, 552, 566, 598, 612, 749, 830], "ζ = 1/2": [74, 80, 99, 108, 113, 120, 144, 149, 171, 176, 201, 219, 232, 259, 270, 281, 291, 308, 332, 348, 356, 367, 417, 429, 549, 563, 600, 614, 770, 817]}, "(0, 0, ζ)": {"ζ = 0": [0, 0, 0, 70, 96, 127, 131, 133, 135, 144, 165, 212, 217, 234, 242, 282, 313, 325, 333, 344, 350, 370, 401, 428, 548, 592, 595, 608, 718, 835], "ζ = 1/4*": [54, 69, 97, 108, 113, 122, 129, 137, 140, 160, 173, 213, 225, 246, 259, 277, 281, 305, 320, 328, 374, 382, 402, 442, 544, 567, 589, 598, 733, 829], "ζ = 1/2": [84, 91, 97, 101, 107, 123, 125, 131, 144, 182, 208, 237, 255, 256, 259, 263, 281, 286, 312, 314, 384, 391, 399, 461, 534, 544, 587, 596, 735, 821]}}, "density_of_states": {"bin_width_cm-1": 50, "percent_of_modes": [1, 9, 17, 9, 8, 13, 11, 6, 6, 1, 4, 6, 4, 0, 1, 2, 3], "percent_imaginary": 0.1}, "mean_frequency_cm-1": null, "zero_point_energy_meV_per_atom": null, "vibrational_entropy_J_per_K_mol_atoms": null, "isochoric_heat_capacity_J_per_K_mol_atoms": null}, "ground_state": {"method": "r²SCAN+U", "program": "our DFT code", "energy_above_hull_meV_per_atom": 0, "magnetic_order": "antiferromagnetic"}, "notes_on_the_results": {"notes": ["There are imaginary modes at 1 of the 8 wavevectors that were calculated. The lowest calculated mode is 28i cm⁻¹ at q = (1/2, 1/2, 1/2). It has 53% of its kinetic energy on Sr and 47% on O. O moves furthest. So the crystal would distort at 0 K, unless zero-point motion prevents it. Heat can make such a structure stable, which harmonic phonons can't show.", "The optical frequencies at Γ are without the shift of the longitudinal modes, which takes none above the highest.", "The sums over the modes don't count as values, since they need every mode to be real. With every imaginary mode taken as a real one of the same size, the sums over the zone give a mean frequency of 312 cm⁻¹, a zero-point energy of 58.1 meV per atom, and at 298 K an entropy of 23.0 and a heat capacity of 20.1 J/(K·mol of atoms). The lowest gap in the spectrum runs from 461 to 525 cm⁻¹.", "The forces are those of its calculated antiferromagnetic order at 0 K.", "Its d or f orbitals are ordered, and how its modes split depends on which of their states the search found.", "The remaining notes are on the crystal's structure and ground state.", "The crystal's relaxation began in space group C2/m with 10 atoms in the primitive cell, and didn't keep that symmetry.", "The lowest calculated mixture of competing phases rests on the fitted energy of W, with which that metal's compounds are usually off by 0.1 eV for each of its atoms, and seldom by over 0.3. Alloys and other metal-rich compounds of W are left out in r²SCAN+U, and one of them might lower the mixture.", "The pattern of the opposed spins is in doubt, since the order that was lowest in rougher runs seems to lack a change of structure by which the ground state gained."]}, "run_times": {"this_property": ["Our DFT code, r²SCAN+U single point, 151 runs (spin-polarised): from 26 s (20 atoms, 96 k-points) to 2.4 min (40 atoms, 48 k-points) on 16 vCPUs (AMD EPYC), summing to 3.2 h.", "Our DFT code, PBEsol+U single point, 4 runs (20 atoms, spin-polarised): from 13 s (24 k-points, light settings) to 24 s (36 k-points) on 4 vCPUs (AMD EPYC), summing to 74 s.", "Our DFT code, PBEsol+U single point (20 atoms, 150 k-points, spin-polarised): 25 s on 16 vCPUs (AMD EPYC).", "Our DFT code, PBEsol+U search for the lowest filling of the orbitals, 2 runs (20 atoms, 12 k-points, spin-polarised, light settings): 9 to 44 s each on 4 vCPUs (AMD EPYC).", "Our DFT code, PBEsol+U relaxation (20 atoms, 36 k-points, spin-polarised, 8 steps): 20 s on 16 vCPUs (AMD EPYC).", "Our DFT code, PBEsol+U single point with band energies, 2 runs (20 atoms, 150 k-points, spin-polarised): 27 s (bands at 51 k-points) and 29 s (bands at 148 k-points) on 16 vCPUs (AMD EPYC).", "Our DFT code, PBEsol+U DFPT permittivity and Born charges with their ground state (20 atoms, 60 k-points, further k-points of its own for the field's response, spin-polarised): 2.1 min on 16 vCPUs (AMD EPYC).", "phonopy, phonon spectrum and thermal properties from given force constants (10 atoms): 4 s on 4 vCPUs (Intel Xeon).", "phonopy, phonon density of states from given force constants (10 atoms): 2 s on 4 vCPUs (Intel Xeon).", "phonopy, phonon dispersion from given force constants (10 atoms): 1 s on 4 vCPUs (Intel Xeon).", "Together these used 52 vCPU-hours."]}}